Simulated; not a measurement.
{"formula": "Sc2HfZn6", "space_group": "P6/mmm", "property": "magnetic moments under pressure", "method": {"name": "r²SCAN, from cells of slightly less and more volume with the shape and atoms relaxed, at 0 K", "program": "dft", "known_error": "In our tests of r²SCAN on three strongly magnetic metals, the net moment's fall with pressure was within 12% of the measured one in two of them, but three times too small in YFe₂, and in 29 crystals whose d ln m/d ln V was 1 or more, another meta-GGA found no magnetic order in half, and typically differed by a factor of two in the rest."}, "notes": ["The values leave out spin–orbit coupling."], "caution": "The crystal's structure or ground state is in some doubt; see the notes after the results.", "structure": {"cell": {"a": 7.447, "c": 3.158}, "sites": [["Sc", "2c", "1/3", "2/3", 0], ["Hf", "1a", 0, 0, 0], ["Zn", "6k", 0.3326, 0, 0.5]], "relaxed_in": "r²SCAN", "starting_structure": "a calculated one from the Alexandria database"}, "values": {"log_moment_slope_with_log_volume": 2.11, "hydrostatic_bulk_modulus_GPa": 95.6}, "ground_state": {"method": "r²SCAN", "program": "dft", "energy_above_hull_meV_per_atom": 6, "magnetic_order": "ferromagnetic"}, "notes_on_the_results": {"notes": ["With 2% less and more volume (steps of 0.02 in ln V), and the shape and atoms relaxed, in the same magnetic order, the pressure changes by +1.99 and −1.83 GPa, which is a bulk modulus of 95.6 GPa. Each 1% of volume changes a by 0.26% and c by 0.48%.", "The integral of the spin density's size, which is 0.09 μB per atom, changes by −4.75% when squeezed and by +3.70% when stretched, so d ln m/d ln V is 2.11. The net moment changes by −0.035 and +0.027 μB per formula unit.", "The remaining notes are on the crystal's structure and ground state.", "DFT often gives a metal weak moments that the real one lacks, so this one's may not be real."]}, "run_times": {"this_property": ["r²SCAN relaxation in a fixed cell, 7 runs (9 atoms, 784 k-points, spin-polarised): from 17 s (1 step) to 38 s (3 steps) on 16 vCPUs (Intel Xeon), summing to 2.8 min."]}}